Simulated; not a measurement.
{"subject": "A step of wet etching: the Si–Si bond of SiH(OSiH₃)(SiH₃)–SiH₃, attacked in water by peracetic acid with HF, as an oxidant, with 3 further water molecules", "context": "The cluster is a free molecule that stands for one site of silicon's native oxide, with no lattice to hold it. The etchant is met in mixtures of HF, H₂O₂ and acetic acid. Clusters and etchants are crossed systematically, so this needn't be a workable etch, and one step's rate isn't a film's etch rate.", "cluster_smiles": "[SiH3]O[SiH:1]([SiH3])[SiH3:2]", "etchant_smiles": "[OH:3][O:4]C(C)=O.F", "numbered_atoms": "1 is the centre, 2 leaves it, and 3 or an atom like it attacks, and parts from 4. Protons on N, O, S and halogens are free to move, so the names are of the starting forms.", "total_charge": 0, "method": {"search": "A learned potential (OrbMol-v2), with a correction for the solvent that we fitted to DFT, searched at random for the complexes, intermediates and saddles, with protons passing directly or by way of the other molecules. It kept only paths on which the named etchant breaks the named bond, though a water may bind the centre too, and which leave the cluster's other bonds whole. So an attack by another of the molecules, on another bond or on a capping group may be faster. Most of that search ran on a quicker network that we taught to copy the potential, which then refined the lowest. All structures are closed shells, so no path by way of radicals, or of the solid's own electrons and holes, was searched.", "structures_and_vibrations": "B3LYP-D4 in PySCF, in a C-PCM continuum of water with SMD's radii (but at least 2 Å for metals), then converged the lowest candidates, followed each saddle downhill to both its ends by relaxations in short steps, and gave the vibrations, by differences of its forces. Its basis is def2-SVP on H to F, and def2-TZVP on heavier atoms without the main groups' f functions, with diffuse functions on N, chalcogens and halogens. Every structure, vibration and energy here is from DFT or beyond. ", "energies": "Final energies are single points by PySCF, in the def2-TZVPD basis with density fitting, in SMD's continuum of water at 25 °C, with SMD18's radii for Br and I and at least 2 Å for each metal. Elements past Kr have def2's scalar-relativistic core potentials, and there is no other relativity, no spin–orbit coupling and no counterpoise correction. The second continuum is C-PCM, with 1.2 times the van der Waals radii (1.32 Å for H, and at least 2.4 Å for metals) and no surface tensions. The values in a vacuum are on the same structures. There most ions with two or more negative charges don't bind their last electrons, which only the basis holds in. CCSD(T) is a composite estimate of its basis limit in a vacuum, with ωB97M-V's solvation energy added: Hartree–Fock in quadruple zeta, MP2's correlation extrapolated from triple and quadruple zeta (both by PySCF), and Psi4's DLPNO-CCSD(T) less its local MP2 in triple zeta, with its normal cut-offs, but for a tight one on pairs and looser ones on triples. The bases are jun-cc-pV(n+d)Z for H, B to F and Al to Cl, cc-pwCVnZ for the d block, and aug-cc-pwCVnZ less its highest diffuse shell for the heavier p block, with core potentials from Cu on. The d block's outer cores and the heavier p block's d shells are correlated, and other cores are frozen. On 14 small reactions of ours, the local approximation was 0.014 eV (0.6% of their mean size) from canonical CCSD(T) on average, and at most 0.04 eV (3%), and bound every complex a little too weakly.", "charges_and_bond_orders": "Charges, Wiberg's bond orders (both in intrinsic atomic orbitals) and frontier levels are ωB97M-V's in SMD. Atoms are numbered by their lines in that point's own structure, and angles are in degrees.", "free_energies": "A free energy adds to each method's energy the zero-point and thermal terms of a rigid rotor and harmonic oscillator, with Grimme's free-rotor entropy for soft modes, at 1 mol/L. Each state is the lowest arrangement that was found for it, with no symmetry number or entropy of conformers, so values are for one bond. Changes of conformer and of hydrogen bonds, the moves of protons away from an intermediate's centre or within the reactants' and products' complexes, and a metal's uptake of water are all taken to be fast.", "barriers_and_rates": "The barrier is the largest rise in free energy along the path, from the separate reactants, their complex, or any intermediate that is reached before that rise's top. B3LYP-D4, with estimated thermal terms, judges which minima off the path are so reached. But where such a minimum seemed deep enough to raise the barrier, and its way in lay within about 30 kJ/mol of that top, ωB97M-V at 25 °C settles it for all methods. Every method's barrier is along the path that is lowest by ωB97M-V, which needn't be its own lowest. Rates are Eyring's, with no tunnelling or recrossing. The continuum is that of pure water at 25 °C at every temperature, which is a rough stand-in for a hot or concentrated bath, and its own entropy is counted in the energy. Bringing molecules together costs a gas's entropy here, so a barrier from the separate reactants probably grows too fast with temperature, by roughly 15 kJ/mol in 100 K, and these rates give no reliable activation energy."}, "known_errors": "These calculations missed their check against measurements, in every method. On 31 measured rates of molecules in water, ωB97M-V's barriers are 13 kJ/mol (17%) off on average, which is over a hundredfold in rate. It orders 49 of 53 clearly different pairs of molecules' rates rightly, but its differences are about as far off as the measured ones are large. Against 19 etch rates of Si, Ge and their compounds, each taken as one site's barrier, it's 27 kJ/mol (30%) off, and orders only 16 of 21 clear pairs rightly, so it doesn't predict selectivities. Its 22 activation energies are 30 kJ/mol (51%) too low on average. No molecule tested an oxidation, fluoride's attack on Si, or any bond of Si or Ge but Si–O, and nothing tested HfO₂, ZrO₂, a low-k film or any III–V compound but AlN. For Si–Si and Si–H bonds, ωB97M-V's barriers are 4 kJ/mol (5%) off on average against five etch rates of silicon, in baths with no oxidant. In our oxidations by peroxides, ωB97M-V is on average 14 kJ/mol (about 12% of the barrier) above CCSD(T) at 100 highest saddles whose O–O is over 1.7 Å, by up to 49, but on average level with it at 292 shorter ones. So a barrier with a long O–O is probably too high, and its choice between two mechanisms with unlike O–O lengths is unreliable. The products' complex is the lowest oxidised form that was found, which may lie further steps beyond the last saddle. In our own tests, three new searches in place of the one, with an earlier and less thorough way of following them up, moved 102 barriers by 4 kJ/mol (6%) on average, 13 of them by over 10, and by at most 26. Converging and vibrating the structures again in a triple-zeta basis on every atom moved 21 smaller cases' barriers by 1.2 kJ/mol (1.4%) on average, and by at most 4. The forces leave out the grid's response. Adding it, on a finer grid, moved 34 structures' free energies by 0.3 kJ/mol on average (0.4% of a typical barrier), and by at most 3.", "separate_reactants": {"about": "The zero of every level is the cluster alone at 1 mol/L, and the etchant together with its waters at 1 mol/L, each in the continuum. That leaves out the coming together of C₂H₄O₃ and HF from a dilute bath, whose free energy is +7 kJ/mol by ωB97M-V at 1 mol/L, from three waters round each.", "cluster": {"centre": "Si3", "centre's_charge": 0.69, "centre's_neighbours": [{"atoms": "Si3–Si5", "group": "SiH₃, which leaves", "length_ang": 2.353, "bond_order": 0.96, "charge": 0.36}, {"atoms": "Si3–O2", "group": "O(Si)", "length_ang": 1.66, "bond_order": 0.72, "charge": -1.01, "hydrogen_bonds_accepted": 0, "angle_from_the_leaving_atom": 110}, {"atoms": "Si3–Si4", "group": "SiH₃", "length_ang": 2.354, "bond_order": 0.96, "charge": 0.35, "angle_from_the_leaving_atom": 111}, {"atoms": "Si3–H9", "group": "H", "length_ang": 1.487, "bond_order": 0.92, "charge": -0.14, "angle_from_the_leaving_atom": 110}], "highest_filled_eV": -9.36, "lowest_empty_eV": 0.817}, "etchant_with_its_waters": {"molecules": "C₂H₄O₃ + HF + 3 H₂O", "highest_filled_eV": -11.069}}, "mechanism": "oxidation in several steps", "lowest_path_found": [{"point": "the reactants' complex", "molecules": "Si₄H₁₀O + C₂H₄O₃ + HF + 3 H₂O", "free_energy_at_25_C_kJ_per_mol": {"ωB97M-V": 26.9, "PBE0-D3(BJ)": 21.2, "r²SCAN-D4": 24.9, "LC-ωPBE-D3(BJ)": 21.1, "ωB97M-V in C-PCM": 32.5}, "energy_without_thermal_terms_by_ωB97M-V_kJ_per_mol": -24.7, "centre": "Si3", "centre's_charge": 0.65, "centre's_neighbours": [{"atoms": "Si3–Si5", "group": "SiH₃, which leaves", "length_ang": 2.353, "bond_order": 0.97, "charge": 0.37}, {"atoms": "Si3–O2", "group": "O(Si)", "length_ang": 1.681, "bond_order": 0.7, "charge": -0.99, "hydrogen_bonds_accepted": 1, "angle_from_the_leaving_atom": 111}, {"atoms": "Si3–Si4", "group": "SiH₃", "length_ang": 2.351, "bond_order": 0.97, "charge": 0.36, "angle_from_the_leaving_atom": 111}, {"atoms": "Si3–H18", "group": "H", "length_ang": 1.482, "bond_order": 0.92, "charge": -0.13, "angle_from_the_leaving_atom": 109}], "imaginary_modes_counted_as_real_per_cm": ["8i"]}, {"point": "saddle 1", "what": "Between the two ends of its descents, Si3–O6 forms, H25 moves from O6 to O14, H29 moves from O14 to F11 and H34 moves from F11 to O12.", "unstable_mode_per_cm": "260i", "that_mode_mostly_changes": ["O6–H25", "O14–H25", "F11–H29"], "free_energy_at_25_C_kJ_per_mol": {"ωB97M-V": 86.5, "PBE0-D3(BJ)": 81.5, "r²SCAN-D4": 72.1, "LC-ωPBE-D3(BJ)": 85.1, "ωB97M-V in C-PCM": 93.9}, "energy_without_thermal_terms_by_ωB97M-V_kJ_per_mol": 25.6, "centre": "Si3", "centre's_charge": 0.69, "centre's_neighbours": [{"atoms": "Si3–Si5", "group": "SiH₃, which leaves", "length_ang": 2.353, "bond_order": 0.94, "charge": 0.36}, {"atoms": "Si3–O2", "group": "O(Si)", "length_ang": 1.711, "bond_order": 0.65, "charge": -0.98, "hydrogen_bonds_accepted": 1, "angle_from_the_leaving_atom": 120}, {"atoms": "Si3–Si4", "group": "SiH₃", "length_ang": 2.349, "bond_order": 0.96, "charge": 0.37, "angle_from_the_leaving_atom": 121}, {"atoms": "Si3–O6", "group": "O(O)", "length_ang": 2.155, "bond_order": 0.23, "charge": -0.46, "hydrogen_bonds_accepted": 1, "angle_from_the_leaving_atom": 82}, {"atoms": "Si3–H18", "group": "H", "length_ang": 1.536, "bond_order": 0.79, "charge": -0.24, "angle_from_the_leaving_atom": 94}], "other_changing_bonds": [{"atoms": "O6–H25", "length_ang": 1.33, "bond_order": 0.32}, {"atoms": "F11–H29", "length_ang": 1.389, "bond_order": 0.22}, {"atoms": "F11–H34", "length_ang": 1.313, "bond_order": 0.27}, {"atoms": "O12–H34", "length_ang": 1.08, "bond_order": 0.56}, {"atoms": "O14–H25", "length_ang": 1.116, "bond_order": 0.52}, {"atoms": "O14–H29", "length_ang": 1.05, "bond_order": 0.61}]}, {"point": "intermediate 1", "what": "an adduct", "molecules": "Si₄C₂H₁₃O₄⁻ + HF + H₃O⁺ + 2 H₂O", "free_energy_at_25_C_kJ_per_mol": {"ωB97M-V": 79.3, "PBE0-D3(BJ)": 73.6, "r²SCAN-D4": 63.5, "LC-ωPBE-D3(BJ)": 82.1, "ωB97M-V in C-PCM": 87.3}, "energy_without_thermal_terms_by_ωB97M-V_kJ_per_mol": 12.5, "centre": "Si3", "centre's_charge": 0.77, "centre's_neighbours": [{"atoms": "Si3–Si5", "group": "SiH₃, which leaves", "length_ang": 2.364, "bond_order": 0.9, "charge": 0.33}, {"atoms": "Si3–O2", "group": "O(Si)", "length_ang": 1.733, "bond_order": 0.61, "charge": -0.97, "hydrogen_bonds_accepted": 1, "angle_from_the_leaving_atom": 124}, {"atoms": "Si3–Si4", "group": "SiH₃", "length_ang": 2.349, "bond_order": 0.94, "charge": 0.33, "angle_from_the_leaving_atom": 119}, {"atoms": "Si3–O6", "group": "O(O)", "length_ang": 1.874, "bond_order": 0.4, "charge": -0.5, "hydrogen_bonds_accepted": 1, "angle_from_the_leaving_atom": 85}, {"atoms": "Si3–H18", "group": "H", "length_ang": 1.563, "bond_order": 0.71, "charge": -0.27, "angle_from_the_leaving_atom": 88}]}, {"point": "saddle 2", "what": "Between the two ends of its descents, Si5–O6 forms, Si3–Si5 breaks, O6–O7 breaks and H33 moves from O13 to O10.", "unstable_mode_per_cm": "401i", "that_mode_mostly_changes": ["O6–O7", "Si5–O6", "Si3–O6"], "free_energy_at_25_C_kJ_per_mol": {"ωB97M-V": 92.1, "PBE0-D3(BJ)": 81.8, "r²SCAN-D4": 55.5, "LC-ωPBE-D3(BJ)": 106.2, "ωB97M-V in C-PCM": 100.1}, "energy_without_thermal_terms_by_ωB97M-V_kJ_per_mol": 31.2, "centre": "Si3", "centre's_charge": 0.82, "centre's_neighbours": [{"atoms": "Si3–Si5", "group": "SiH₃, which leaves", "length_ang": 2.414, "bond_order": 0.79, "charge": 0.34}, {"atoms": "Si3–O2", "group": "O(Si)", "length_ang": 1.717, "bond_order": 0.62, "charge": -1.0, "hydrogen_bonds_accepted": 1, "angle_from_the_leaving_atom": 129}, {"atoms": "Si3–Si4", "group": "SiH₃", "length_ang": 2.347, "bond_order": 0.94, "charge": 0.33, "angle_from_the_leaving_atom": 118}, {"atoms": "Si3–O6", "group": "O(O)", "length_ang": 1.808, "bond_order": 0.47, "charge": -0.52, "hydrogen_bonds_accepted": 1, "angle_from_the_leaving_atom": 76}, {"atoms": "Si3–H18", "group": "H", "length_ang": 1.548, "bond_order": 0.73, "charge": -0.26, "angle_from_the_leaving_atom": 86}], "other_changing_bonds": [{"atoms": "Si5–O6", "length_ang": 2.643, "bond_order": 0.12}, {"atoms": "O6–O7", "length_ang": 1.571, "bond_order": 0.8}]}, {"point": "the products' complex", "molecules": "Si₄H₁₀O₂ + C₂H₄O₂ + HF + 3 H₂O", "free_energy_at_25_C_kJ_per_mol": {"ωB97M-V": -509.1, "PBE0-D3(BJ)": -484.9, "r²SCAN-D4": -491.1, "LC-ωPBE-D3(BJ)": -504.2, "ωB97M-V in C-PCM": -504.9}, "energy_without_thermal_terms_by_ωB97M-V_kJ_per_mol": -573.9, "centre": "Si3", "centre's_charge": 1.21, "centre's_neighbours": [{"atoms": "Si3–Si5", "group": "SiH₃(O), which leaves", "length_ang": 3.127, "bond_order": 0, "charge": 1.02}, {"atoms": "Si3–O2", "group": "O(Si)", "length_ang": 1.637, "bond_order": 0.74, "charge": -1.0, "hydrogen_bonds_accepted": 0}, {"atoms": "Si3–Si4", "group": "SiH₃", "length_ang": 2.346, "bond_order": 0.94, "charge": 0.34}, {"atoms": "Si3–O6", "group": "O(Si)", "length_ang": 1.656, "bond_order": 0.71, "charge": -1.0, "hydrogen_bonds_accepted": 1}, {"atoms": "Si3–H18", "group": "H", "length_ang": 1.48, "bond_order": 0.88, "charge": -0.17}]}], "barrier": {"at_25_C_kJ_per_mol": {"ωB97M-V": 92.1, "PBE0-D3(BJ)": 81.8, "r²SCAN-D4": 72.1, "LC-ωPBE-D3(BJ)": 106.2, "ωB97M-V in C-PCM": 100.1}, "range_over_the_methods_kJ_per_mol": 34.1, "that_range_as_percent_of_ωB97M-V's_barrier": 37, "by_ωB97M-V_it_runs": "from the separate reactants to saddle 2", "its_parts_by_ωB97M-V_kJ_per_mol": {"energy_in_a_vacuum": 28.3, "the_continuum": 2.9, "zero_point_energy": 1.8, "thermal_enthalpy": -2.3, "minus_T_times_entropy": 61.5}, "the_same_rise_by_the_structures'_B3LYP-D4_kJ_per_mol": 86.5}, "rates": [{"celsius": 25, "barrier_by_ωB97M-V_kJ_per_mol": 92.1, "log10_of_the_rate_per_second_with_1_mol_per_L_of_etchant_with_its_parts_together": {"ωB97M-V": -3.3, "PBE0-D3(BJ)": -1.5, "r²SCAN-D4": 0.2, "LC-ωPBE-D3(BJ)": -5.8, "ωB97M-V in C-PCM": -4.7}}, {"celsius": 80, "barrier_by_ωB97M-V_kJ_per_mol": 103.6, "log10_of_the_rate_per_second_with_1_mol_per_L_of_etchant_with_its_parts_together": {"ωB97M-V": -2.5, "PBE0-D3(BJ)": -1.0, "r²SCAN-D4": 0.4, "LC-ωPBE-D3(BJ)": -4.5, "ωB97M-V in C-PCM": -3.6}}], "net_reaction": {"about": "That bond's reaction with the neutral reagent, between separate molecules in the continuum with no explicit water, each at 1 mol/L but for water, which is pure. The path's own products may differ from these, as by taking up water. Against eight measured equilibria, ωB97M-V's net reactions are 28 kJ/mol (109%) too favourable for the four in which HF replaces a borate's OH, and 6 (47%) off on average for the rest.", "smiles": "CC(=O)OO + [SiH3]O[SiH]([SiH3])[SiH3] >> CC(=O)O + [SiH3]O[SiH]([SiH3])O[SiH3]", "free_energy_at_25_C_kJ_per_mol": {"ωB97M-V": -531.5, "PBE0-D3(BJ)": -502.1, "r²SCAN-D4": -509.1, "LC-ωPBE-D3(BJ)": -521.2, "CCSD(T)": -537.8, "ωB97M-V in C-PCM": -531.7}, "energy_without_thermal_terms_by_ωB97M-V_kJ_per_mol": -538.3}, "other_saddles_or_held_points": {"about": "These are the structures' own B3LYP-D4 energies, with no thermal terms, above the reactants' complex. None is on the paths above.", "list": [{"between": ["the reactants' complex", "the products' complex"], "is_a_saddle": true, "energy_kJ_per_mol": 56.1, "changing_bonds_ang": ["Si–Si 2.41", "Si–O 1.84", "Si–O 2.68", "O–O 1.56", "F–H 1.07", "O–H 1.31"]}]}, "starts_in_the_search": 6797, "series": ["SiH–SiH₃, with SiH₃ or OSiH₃ on the centre, in which what changes is the number of OSiH₃ groups on the centre", "SiH(OSiH₃)(SiH₃)–SiH₃ with each etchant"], "structures_ang": {"the separate cluster": ["Si -1.988 0.115 1.607", "O -0.361 0.259 1.408", "Si 0.910 0.146 0.347", "Si 0.977 -1.999 -0.621", "Si 0.717 1.803 -1.314", "H -2.421 -1.257 1.243", "H -2.692 1.095 0.742", "H -2.300 0.384 3.029", "H 2.152 0.371 1.133", "H 2.162 -2.101 -1.514", "H 1.068 -3.056 0.421", "H -0.248 -2.240 -1.430", "H 0.690 3.165 -0.717", "H -0.537 1.604 -2.089", "H 1.871 1.711 -2.247"], "the reactants' complex": ["Si 3.118 -0.628 2.344", "O 1.730 -0.638 1.428", "Si 1.321 -0.637 -0.202", "Si 1.441 1.567 -1.015", "Si 2.728 -2.077 -1.420", "O -3.474 -0.468 -0.182", "O -2.785 -1.145 -1.235", "C -2.057 -0.310 -2.007", "C -1.429 -1.055 -3.144", "O -1.956 0.882 -1.798", "F -2.387 -1.448 1.920", "O -0.621 -0.218 2.860", "O -0.993 2.317 2.360", "O -2.747 2.549 0.307", "H 3.766 0.701 2.252", "H 2.719 -0.914 3.738", "H 4.040 -1.670 1.834", "H -0.069 -1.149 -0.257", "H 1.146 1.594 -2.470", "H 2.824 2.073 -0.804", "H 0.498 2.463 -0.299", "H 2.713 -3.451 -0.851", "H 4.126 -1.572 -1.413", "H 2.243 -2.125 -2.824", "H 0.223 -0.446 2.407", "H -0.402 -0.689 -3.283", "H -1.433 -2.139 -2.977", "H -2.002 -0.825 -4.057", "H -3.029 -0.859 0.634", "H -0.769 0.767 2.670", "H -1.523 -0.853 2.366", "H -0.155 2.691 2.044", "H -1.620 2.414 1.594", "H -2.640 3.409 -0.128", "H -2.543 1.887 -0.391"], "saddle 1": ["Si -1.385 0.076 3.187", "O -0.626 -0.036 1.707", "Si 1.076 -0.054 1.526", "Si 2.022 -1.965 0.543", "Si 2.280 1.963 1.656", "O 0.671 0.649 -0.470", "O 0.033 -0.389 -1.241", "C 0.448 -0.480 -2.516", "C 1.464 0.487 -3.021", "O -0.069 -1.377 -3.170", "F -3.078 1.259 -1.094", "O -2.591 -0.792 0.037", "O -2.092 -2.629 -1.707", "O -0.982 2.436 -0.699", "H -2.813 0.343 2.903", "H -1.255 -1.189 3.947", "H -0.808 1.191 3.973", "H 1.349 -0.440 2.987", "H 3.125 -2.450 1.420", "H 1.012 -3.059 0.463", "H 2.584 -1.764 -0.818", "H 2.326 2.804 0.430", "H 1.732 2.802 2.759", "H 3.681 1.611 2.024", "H -0.213 1.637 -0.567", "H 1.683 0.261 -4.071", "H 1.083 1.513 -2.920", "H 2.377 0.417 -2.411", "H -1.905 1.967 -0.868", "H -1.769 -0.581 0.562", "H -2.366 -1.530 -0.636", "H -1.750 -3.440 -1.299", "H -1.352 -2.282 -2.258", "H -2.841 0.113 -0.498", "H -1.051 2.927 0.138"], "intermediate 1": ["Si -1.209 -0.652 3.178", "O -0.657 -0.269 1.648", "Si 1.032 0.010 1.377", "Si 2.316 -1.864 0.777", "Si 2.083 2.117 1.581", "O 0.659 0.545 -0.380", "O -0.038 -0.491 -1.138", "C 0.385 -0.635 -2.403", "C 1.494 0.224 -2.907", "O -0.209 -1.485 -3.056", "F -2.963 1.792 -1.197", "O -2.706 -0.425 0.036", "O -2.515 -2.265 -1.704", "O -0.764 2.641 -1.137", "H -2.672 -0.844 3.028", "H -0.605 -1.908 3.679", "H -0.958 0.451 4.134", "H 1.311 -0.219 2.898", "H 3.623 -1.794 1.492", "H 1.651 -3.119 1.234", "H 2.614 -2.033 -0.674", "H 2.307 2.949 0.365", "H 1.314 2.955 2.547", "H 3.417 1.864 2.200", "H -0.184 1.893 -0.803", "H 1.722 -0.056 -3.941", "H 1.195 1.281 -2.854", "H 2.380 0.104 -2.267", "H -1.958 2.212 -1.168", "H -1.852 -0.351 0.580", "H -2.603 -1.190 -0.661", "H -2.406 -3.141 -1.300", "H -1.685 -2.102 -2.214", "H -2.833 0.443 -0.461", "H -0.687 3.362 -0.490"], "saddle 2": ["Si -1.502 -0.166 2.956", "O -0.600 -0.350 1.580", "Si 1.074 -0.012 1.402", "Si 2.335 -1.905 0.823", "Si 2.217 2.113 1.472", "O 0.818 0.677 -0.250", "O -0.031 -0.229 -1.214", "C 0.372 -0.214 -2.468", "C 1.622 0.505 -2.848", "O -0.348 -0.822 -3.272", "F -3.162 1.137 -1.319", "O -1.887 -2.312 0.116", "O -2.630 -1.290 -2.068", "O -1.339 2.361 -0.382", "H -2.923 -0.298 2.561", "H -1.178 -1.207 3.963", "H -1.270 1.174 3.550", "H 1.319 -0.064 2.930", "H 3.709 -1.791 1.394", "H 1.733 -3.143 1.401", "H 2.481 -2.130 -0.642", "H 2.627 2.869 0.257", "H 1.390 3.039 2.302", "H 3.459 1.831 2.252", "H -1.560 2.671 0.511", "H 1.816 0.363 -3.917", "H 1.511 1.576 -2.621", "H 2.463 0.132 -2.246", "H -2.354 1.657 -0.891", "H -1.280 -3.057 -0.019", "H -2.890 -0.357 -1.808", "H -2.335 -1.756 -1.176", "H -1.776 -1.184 -2.612", "H -1.352 -1.613 0.565", "H -0.530 1.795 -0.282"], "the products' complex": ["Si -1.093 -1.632 1.395", "O 0.433 -1.265 0.887", "Si 1.862 -0.543 1.229", "Si 2.200 -0.435 3.549", "Si 2.492 1.994 -0.487", "O 1.810 1.015 0.669", "O -0.179 0.261 -2.101", "C -0.063 -0.963 -2.148", "C 1.247 -1.655 -2.380", "O -1.083 -1.789 -2.028", "F -3.987 1.322 -0.611", "O -0.545 2.326 1.636", "O -3.534 -0.926 -2.012", "O -1.737 2.029 -0.754", "H -1.402 -3.022 0.992", "H -1.149 -1.514 2.874", "H -2.060 -0.695 0.787", "H 2.920 -1.261 0.484", "H 3.527 0.171 3.833", "H 1.144 0.411 4.167", "H 2.148 -1.790 4.157", "H 1.433 2.876 -1.021", "H 3.551 2.812 0.151", "H 3.081 1.162 -1.561", "H -1.324 2.115 0.149", "H 2.082 -0.958 -2.248", "H 1.350 -2.516 -1.705", "H 1.257 -2.040 -3.413", "H -2.964 1.655 -0.653", "H 0.314 1.898 1.453", "H -3.759 -0.112 -1.504", "H -1.988 -1.329 -1.989", "H -3.831 -0.751 -2.919", "H -0.935 1.811 2.359", "H -1.221 1.335 -1.237"]}, "run_times": ["search by a learned potential (OrbMol-v2) plus a model of solvation (35 atoms): 1,062 s on 32 vCPUs (AMD EPYC).", "convergence of saddles, with the descents to their ends, by B3LYP-D4 in C-PCM water, in PySCF, 3 runs (35 atoms): 616 to 1,644 s each on 16 vCPUs (AMD EPYC).", "relaxation of the lowest candidates by B3LYP-D4 in C-PCM water, in PySCF, 5 runs (35 atoms): 144 to 853 s each on 16 vCPUs (AMD EPYC).", "vibrations by B3LYP-D4 in C-PCM water, in PySCF, 5 runs (35 atoms): 1,690 to 2,658 s each on 32 vCPUs (AMD EPYC, Intel Xeon).", "def2-TZVPD single points in PySCF, in four functionals in SMD water, and in ωB97M-V also in C-PCM and a vacuum, 6 runs (35 atoms): 1,149 to 1,895 s each on 8 vCPUs (AMD EPYC).", "search by a learned potential (OrbMol-v2) plus a model of solvation, 3 runs (15 to 20 atoms): 148 to 1,059 s each on 16 vCPUs (AMD EPYC).", "relaxation of the lowest candidates by B3LYP-D4 in C-PCM water, in PySCF, 5 runs (8 to 20 atoms): 30 to 468 s each on 4 vCPUs (AMD EPYC).", "vibrations by B3LYP-D4 in C-PCM water, in PySCF, 3 runs (15 to 20 atoms): 169 to 291 s each on 16 vCPUs (AMD EPYC, Intel Xeon).", "search by a learned potential (OrbMol-v2) plus a model of solvation, 2 runs (8 to 9 atoms): 22 to 279 s each on 4 vCPUs (AMD EPYC).", "vibrations by B3LYP-D4 in C-PCM water, in PySCF, 2 runs (8 to 9 atoms): 50 to 58 s each on 4 vCPUs (AMD EPYC).", "def2-TZVPD single points in PySCF, in four functionals in SMD water, and in ωB97M-V also in C-PCM and a vacuum, 5 runs (8 to 20 atoms): 44 to 372 s each on 4 vCPUs (AMD EPYC)."]}